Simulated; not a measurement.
{"series": "Guests making the same hops into vacancies of amorphous TiB₂, in which only the guest changes", "guest": "Cu", "host": "amorphous TiB₂", "what": "One Cu atom on a site of Ti, hopping into a vacancy of that site's element beside it. A real glass needn't diffuse by vacancies, which can close up, above all when it's warm.", "method": "Plane-wave PAW DFT in our DFT code, in neutral cells at the host's own lattice, with a Gaussian smearing of 0.1 eV and no vibrational terms. r²SCAN relaxed the atoms to about 0.025 eV/Å, and ran climbing-image elastic bands to 0.06, at the one k-point (¼, ¼, ¼) and without the program's default test that a top has only one unstable direction. Its energies are single points with a search for lower electronic states, on a shifted 2×2×2 mesh, with a smooth cutoff centred on 510 eV, and are extrapolated to no smearing. PBEsol and RPBE have the same structures, scaled to the host's volume in that functional, with no relaxation or search of their own, so a very low barrier can come out negative. They start from r²SCAN's state, or for a foreign guest from V to Ni afresh, with a moment on it.", "search": "The learned potential PET-MAD-S 1.6 tried 24 random vacancies, each with up to three of its nearest like atoms. 24 stayed open at both ends of a hop with a barrier, and each took its easiest such hop. r²SCAN ran 12 of them for the host's own atom, and these are among those that it confirmed. So they aren't a fair sample of all its sites, and probably favour that atom over a guest. A guest starts from that atom's band. The potential also relaxed three bowed paths for it, and r²SCAN ran the lowest that went another way, if that was about as low. Other neighbours' hops, and the vacancy's way back round the guest, weren't tried.", "definitions": "The substitution energy is that of exchanging a host atom for the guest, with both elements as reservoirs. It and the binding count from any lower state to which the host relaxed once its atom was put back (host_settled_by_eV). A vacancy's formation energy is against its own element too. The binding is positive where the guest makes the vacancy cheaper to form. The barrier is the path's top over its start. The activation over the host's own atom is the guest's barrier, less that atom's on the same hop and less the binding. An element's reference is its crystal, relaxed in each functional: face-centred cubic Cu; hexagonal close-packed Ti. A rate is (kT/h) exp(−barrier/kT), with that prefactor assumed, for a guest that is already at the start. It ignores the hop back, and so is no rate of diffusion. Neighbours lie within 0.45 Å of the sum of the two covalent radii. Charges and volumes are Bader's, and are null where the program warned of unstable basins at or beside the guest, and for Be, whose charges proved erratic. Moments are Hirshfeld's, and in a host that is otherwise no magnet a small one on the cell alone may be an artefact. atoms_near lists those within 3.6 Å of the guest, by their x, y and z from it in Å. band is at the one k-point, and gives each image's distance of the guest from its start in Å, and its energy in eV. Of the other bands, an unfinished one was usually stopped as too high, so its top is no saddle, and one to no well ends under 0.05 eV below its top. band's_warnings are the program's own codes. estimated_change_at_a_relaxed_volume_eV comes from the pressures and the bulk modulus, and isn't included in any value.", "lab_check": "This sort of host hasn't been checked. In metallic glasses, changes between guests in the main method's mean activation over the host's own atom missed those in measured activation energies of diffusion by 105% of their size.", "known_errors": "Sites differ, and one guest's barriers in one host scatter by a median 60% of their mean. A missed path leaves a barrier too high. Twice as many bowed paths from another seed moved 48 barriers by a mean of 0.000 eV (0.0% of their mean size). Going from the one k-point to the mesh moved 1309 barriers of voids and vacancies by a mean of 0.05 eV (5% of their mean size), and a 3×3×3 mesh then moved 16 voids' barriers by a mean of 0.02 eV (1% of their mean size). VASP's r²SCAN, on the same structures, differed from 23 barriers by a mean of 0.005 eV (0.5% of their mean size). The test of a top's order left 13 voids' barriers unchanged, 12 of them in metallic glasses. Three more, in trial cells of nitrides, gave no comparison, as the repeat found a lower start. No larger cell was tried.", "the_host": {"cells": "3 periodic cells with no surface, chosen from four or five for a low energy and no strong Bragg peak, though so small a cell can be partly ordered or demixed. Learned potentials quenched them from the melt (NEP89, under 1 GPa, at about 100 and 500 K/ps). The learned PET-MAD-S 1.6 annealed each briefly and kept whichever of 450 or more local disturbances, swaps of unlike atoms among them, lowered it, and r²SCAN relaxed it to about zero stress. Such a glass can still settle further, and a deposited film can be more porous, less pure or crystalline.", "atoms_in_a_cell": {"B": 80, "Ti": 40}, "in_r²SCAN_without_spin": {"density_g_cm3": 4.17, "one_cell's_rough_bulk_modulus_GPa": 210, "states_at_the_Fermi_level_per_eV_and_atom": 0.28, "mean_Bader_charges_e": {"B": -0.72, "Ti": 1.43}}}, "over_the_hops": {"on_Ti_sites": {"substitution_energy_eV": {"count": 4, "mean": {"r²SCAN": 2.52, "PBEsol": 2.5, "RPBE": 2.35}, "r²SCAN's_range": [2.29, 2.63], "r²SCAN's_standard_error": 0.08, "methods'_agreement_beyond_0.05_eV": {"on_each_member's_sign": {"agree": 4, "disagree": 0}, "on_each_pair's_order": {"agree": 3, "disagree": 0, "too_close_to_tell": 3}}}, "binding_to_the_vacancy_eV": {"count": 4, "mean": {"r²SCAN": 0.02, "PBEsol": 0.05, "RPBE": 0.03}, "r²SCAN's_range": [-0.19, 0.27], "r²SCAN's_standard_error": 0.12, "methods'_agreement_beyond_0.05_eV": {"on_each_member's_sign": {"agree": 4, "disagree": 0}, "on_each_pair's_order": {"agree": 5, "disagree": 0, "too_close_to_tell": 1}}}, "barrier_eV": {"count": 3, "mean": {"r²SCAN": 0.48, "PBEsol": 0.56, "RPBE": 0.47}, "r²SCAN's_range": [0.19, 0.79], "r²SCAN's_standard_error": 0.18, "methods'_agreement_beyond_0.05_eV": {"on_each_member's_sign": {"agree": 3, "disagree": 0}, "on_each_pair's_order": {"agree": 3, "disagree": 0}}}, "activation_over_the_host's_own_atom_eV": {"count": 3, "mean": {"r²SCAN": -1.33, "PBEsol": -1.3, "RPBE": -1.31}, "r²SCAN's_range": [-1.57, -0.91], "r²SCAN's_standard_error": 0.21, "methods'_agreement_beyond_0.05_eV": {"on_each_member's_sign": {"agree": 3, "disagree": 0}, "on_each_pair's_order": {"agree": 2, "disagree": 0, "too_close_to_tell": 1}}}}}, "hops": [{"hop": 1, "cell": 2, "between_sites_of": "Ti", "no_barrier": "From both sites the guest relaxed to within 1 Å of one place, so it makes no hop between them.", "substitution_energy_eV": {"r²SCAN": 2.59, "PBEsol": 2.6, "RPBE": 2.41}, "binding_to_the_vacancy_eV": {"r²SCAN": -0.18, "PBEsol": -0.18, "RPBE": -0.17}, "barrier_of_the_host's_own_atom_eV": {"r²SCAN": 1.7, "PBEsol": 1.71, "RPBE": 1.64}, "vacancy's_formation_energy_with_no_guest_eV": {"r²SCAN": 2.41, "PBEsol": 2.81, "RPBE": 2.27}, "in_r²SCAN": {"with_no_vacancy": {"distance_from_the_site_Å": 0.3, "neighbours": {"B": {"count": 8, "shortest_Å": 2.14, "mean_Å": 2.34}, "Ti": {"count": 6, "shortest_Å": 2.72, "mean_Å": 2.92}}, "charge_e": 0.15, "volume_Å³": 11.8, "moment_μB": 0.0}, "at_the_start": {"neighbours": {"B": {"count": 8, "shortest_Å": 2.14, "mean_Å": 2.29}, "Ti": {"count": 6, "shortest_Å": 2.75, "mean_Å": 3.03}}, "charge_e": 0.26, "volume_Å³": 11.7, "moment_μB": 0.0, "atoms_near": "B -1.21 1.32 -1.18; B 0.29 -2.06 0.67; B 1.27 1.22 1.39; B 2.25 0.29 0.21; B 1.90 -1.38 -0.03; B -2.02 -0.27 -1.18; B -0.62 -1.25 1.91; B -0.19 2.11 1.04; Ti -1.95 -1.94 0.17; Ti 0.63 -2.20 -1.76; Ti 1.74 -0.91 2.21; Ti -0.30 0.60 2.95; B -1.68 2.52 0.05; B 1.42 2.77 0.58; B 2.56 1.84 -0.63; Ti -0.55 0.02 -3.21; Ti 0.82 2.41 -2.10; B -1.79 -1.74 -2.21; B -0.35 -3.54 -0.02"}}}, {"hop": 2, "cell": 2, "between_sites_of": "Ti", "doubts": ["Some of these results are doubtful; see the notes after them."], "barrier_eV": {"r²SCAN": 0.19, "PBEsol": 0.29, "RPBE": 0.18}, "end_over_start_eV": {"r²SCAN": 0.02, "PBEsol": 0.09, "RPBE": 0.09}, "substitution_energy_eV": {"r²SCAN": 2.29, "PBEsol": 2.3, "RPBE": 2.14}, "binding_to_the_vacancy_eV": {"r²SCAN": 0.27, "PBEsol": 0.33, "RPBE": 0.27}, "activation_over_the_host's_own_atom_eV": {"r²SCAN": -1.57, "PBEsol": -1.5, "RPBE": -1.58}, "barrier_of_the_host's_own_atom_eV": {"r²SCAN": 1.49, "PBEsol": 1.47, "RPBE": 1.5}, "vacancy's_formation_energy_with_no_guest_eV": {"r²SCAN": 3.32, "PBEsol": 3.61, "RPBE": 3.05}, "log10_of_the_hop's_rate_per_s": {"100 °C": {"r²SCAN": 10.4, "PBEsol": 8.9, "RPBE": 10.4, "spread": 1.5}, "400 °C": {"r²SCAN": 11.8, "PBEsol": 10.9, "RPBE": 11.8, "spread": 0.9}}, "in_r²SCAN": {"with_no_vacancy": {"distance_from_the_site_Å": 0.6, "neighbours": {"B": {"count": 6, "shortest_Å": 2.1, "mean_Å": 2.28}, "Ti": {"count": 7, "shortest_Å": 2.67, "mean_Å": 2.99}}, "charge_e": 0.11, "volume_Å³": 12.1, "moment_μB": 0.0}, "at_the_start": {"neighbours": {"B": {"count": 7, "shortest_Å": 2.11, "mean_Å": 2.35}, "Ti": {"count": 6, "shortest_Å": 2.71, "mean_Å": 2.99}}, "charge_e": 0.12, "volume_Å³": 12.4, "moment_μB": 0.0, "atoms_near": "B 2.09 0.30 0.05; B 0.79 -1.33 -1.48; B -2.30 -0.02 -0.16; B 0.07 2.23 -0.74; B 1.38 -0.48 1.89; B 1.68 1.83 -0.72; B -1.00 2.29 0.68; Ti -1.01 -0.29 -2.50; Ti 1.29 1.82 1.57; Ti -1.49 -2.24 -0.68; B -2.36 -0.90 1.27; B -2.55 1.43 1.00; Ti -2.19 1.91 -1.23; B 0.75 -2.95 -1.06; B 0.42 0.51 3.18; Ti -0.78 -2.07 2.40; Ti 2.47 0.23 -2.20; B 3.09 0.15 1.45; B -3.02 -0.43 -1.63; B -0.04 -2.39 -2.57; B 0.84 -1.08 -3.28"}, "at_the_top": {"neighbours": {"B": {"count": 4, "shortest_Å": 1.99, "mean_Å": 2.13}, "Ti": {"count": 4, "shortest_Å": 2.65, "mean_Å": 2.93}}, "charge_e": 0.02, "volume_Å³": 14.4, "moment_μB": 0.0, "atoms_near": "B 0.38 -0.39 -1.92; B 0.81 0.42 1.81; B 1.59 1.35 -0.35; B 0.23 -1.95 -1.35; Ti -2.10 -1.28 -0.99; Ti -1.34 -1.15 2.16; B 0.84 -1.13 2.61; B 2.51 1.11 1.16; Ti 0.71 2.72 1.23; B -2.91 0.05 0.98; B -2.99 0.98 -0.41; B 3.10 0.62 -0.60; Ti -1.49 0.70 -2.77; B -0.56 -1.43 -2.89; B 1.18 2.87 -1.08; B -0.13 1.51 2.92; B -0.46 3.21 -1.01; Ti 1.97 1.20 -2.54; B 0.38 -2.73 2.24; Ti -0.80 -3.48 0.43"}, "moving_most_across_the_top": "the guest", "at_the_end": {"neighbours": {"B": {"count": 6, "shortest_Å": 2.02, "mean_Å": 2.19}, "Ti": {"count": 3, "shortest_Å": 2.59, "mean_Å": 2.73}}, "charge_e": 0.03, "volume_Å³": 13.6, "moment_μB": 0.0}, "jump_Å": 2.25, "neighbours_left_behind": 8, "other_atoms_that_moved_over_1_Å": [], "band": [[0.0, 0.0], [0.6, 0.09], [1.1, 0.21], [1.6, 0.15], [2.0, -0.02], [2.2, -0.11], [2.2, -0.17]], "other_bands'_tops_eV": ["0.23"], "moved_with_spin": false, "rise_in_the_cell's_pressure_from_start_to_top_GPa": 0.51, "estimated_change_at_a_relaxed_volume_eV": {"barrier": 0.0}}, "notes_on_the_results": {"doubts": ["At the end, the guest lies over 1 Å from its place in the hop of the host's own atom."]}}, {"hop": 3, "cell": 3, "between_sites_of": "Ti", "barrier_eV": {"r²SCAN": 0.79, "PBEsol": 0.83, "RPBE": 0.77}, "end_over_start_eV": {"r²SCAN": 0.54, "PBEsol": 0.54, "RPBE": 0.53}, "substitution_energy_eV": {"r²SCAN": 2.63, "PBEsol": 2.59, "RPBE": 2.43}, "binding_to_the_vacancy_eV": {"r²SCAN": 0.2, "PBEsol": 0.26, "RPBE": 0.21}, "activation_over_the_host's_own_atom_eV": {"r²SCAN": -0.91, "PBEsol": -0.94, "RPBE": -0.9}, "barrier_of_the_host's_own_atom_eV": {"r²SCAN": 1.51, "PBEsol": 1.51, "RPBE": 1.46}, "vacancy's_formation_energy_with_no_guest_eV": {"r²SCAN": 3.97, "PBEsol": 4.35, "RPBE": 3.72}, "log10_of_the_hop's_rate_per_s": {"100 °C": {"r²SCAN": 2.2, "PBEsol": 1.6, "RPBE": 2.5, "spread": 0.9}, "400 °C": {"r²SCAN": 7.2, "PBEsol": 6.9, "RPBE": 7.4, "spread": 0.5}}, "in_r²SCAN": {"with_no_vacancy": {"distance_from_the_site_Å": 0.3, "neighbours": {"B": {"count": 7, "shortest_Å": 2.16, "mean_Å": 2.28}, "Ti": {"count": 5, "shortest_Å": 2.69, "mean_Å": 2.95}}, "charge_e": 0.26, "volume_Å³": 11.3, "moment_μB": 0.0}, "at_the_start": {"neighbours": {"B": {"count": 7, "shortest_Å": 2.15, "mean_Å": 2.28}, "Ti": {"count": 4, "shortest_Å": 2.71, "mean_Å": 2.97}}, "charge_e": 0.28, "volume_Å³": 11.7, "moment_μB": 0.0, "atoms_near": "B 1.12 0.85 -1.63; B 1.33 0.69 1.57; B 0.53 -0.80 1.96; B -2.07 0.68 -0.70; B 1.35 -0.90 -1.66; B -1.08 2.02 -0.65; B -2.27 -0.92 -0.29; Ti 1.41 -2.28 0.37; B -0.07 1.85 -2.02; B -1.01 0.08 2.80; Ti -0.34 -2.38 -1.77; B -2.11 -0.70 -2.04; Ti 2.97 0.54 -0.39; Ti -1.64 -2.01 1.77; B -0.69 1.84 2.58; B 0.99 2.27 2.36; Ti -2.97 0.69 1.58; Ti -0.19 0.04 -3.52; B 2.27 0.14 -2.70; B -0.76 -3.44 0.20; B -1.04 3.43 0.36"}, "at_the_top": {"neighbours": {"B": {"count": 5, "shortest_Å": 1.98, "mean_Å": 2.13}, "Ti": {"count": 3, "shortest_Å": 2.83, "mean_Å": 3.03}}, "charge_e": 0.3, "volume_Å³": 12.2, "moment_μB": 0.0, "atoms_near": "B 1.30 -0.40 1.44; B 0.86 -0.26 -1.83; B -1.65 1.01 -0.82; B -0.51 0.64 -2.08; B -1.82 -0.58 -1.26; B 0.78 1.29 2.17; B -0.90 0.87 2.33; B -1.45 2.31 0.25; B 0.53 -1.88 2.02; Ti 2.74 -0.41 -0.58; Ti -2.75 -0.10 1.01; B -1.20 -0.87 2.54; B 1.24 -1.99 -1.96; B 2.39 0.87 1.79; B -2.43 -1.99 -0.62; Ti 1.28 -3.06 0.18; B -2.18 2.05 1.80; B 1.63 2.72 1.59"}, "moving_most_across_the_top": "the guest", "at_the_end": {"neighbours": {"B": {"count": 6, "shortest_Å": 2.09, "mean_Å": 2.19}, "Ti": {"count": 4, "shortest_Å": 2.79, "mean_Å": 3.1}}, "charge_e": 0.35, "volume_Å³": 11.7, "moment_μB": 0.0}, "jump_Å": 2.11, "neighbours_left_behind": 7, "other_atoms_that_moved_over_1_Å": [], "band": [[0.0, 0.0], [0.1, 0.1], [0.1, 0.2], [0.5, 0.57], [1.0, 0.8], [1.9, 0.46], [2.0, 0.5], [2.1, 0.53]], "band's_warnings": ["neb_end_point"], "moved_with_spin": false, "rise_in_the_cell's_pressure_from_start_to_top_GPa": 0.42, "estimated_change_at_a_relaxed_volume_eV": {"barrier": 0.01}}}, {"hop": 4, "cell": 3, "between_sites_of": "Ti", "barrier_eV": {"r²SCAN": 0.46, "PBEsol": 0.57, "RPBE": 0.46}, "end_over_start_eV": {"r²SCAN": 0.27, "PBEsol": 0.31, "RPBE": 0.24}, "substitution_energy_eV": {"r²SCAN": 2.6, "PBEsol": 2.5, "RPBE": 2.43}, "binding_to_the_vacancy_eV": {"r²SCAN": -0.19, "PBEsol": -0.21, "RPBE": -0.18}, "activation_over_the_host's_own_atom_eV": {"r²SCAN": -1.51, "PBEsol": -1.48, "RPBE": -1.43}, "barrier_of_the_host's_own_atom_eV": {"r²SCAN": 2.16, "PBEsol": 2.25, "RPBE": 2.08}, "vacancy's_formation_energy_with_no_guest_eV": {"r²SCAN": 3.67, "PBEsol": 3.9, "RPBE": 3.43}, "log10_of_the_hop's_rate_per_s": {"100 °C": {"r²SCAN": 6.6, "PBEsol": 5.2, "RPBE": 6.7, "spread": 1.5}, "400 °C": {"r²SCAN": 9.7, "PBEsol": 8.9, "RPBE": 9.7, "spread": 0.8}}, "in_r²SCAN": {"with_no_vacancy": {"distance_from_the_site_Å": 0.2, "neighbours": {"B": {"count": 7, "shortest_Å": 2.19, "mean_Å": 2.27}, "Ti": {"count": 7, "shortest_Å": 2.67, "mean_Å": 2.96}}, "charge_e": 0.2, "volume_Å³": 11.3, "moment_μB": 0.0}, "at_the_start": {"neighbours": {"B": {"count": 6, "shortest_Å": 2.15, "mean_Å": 2.21}, "Ti": {"count": 6, "shortest_Å": 2.6, "mean_Å": 2.95}}, "charge_e": 0.18, "volume_Å³": 12.0, "moment_μB": 0.0, "atoms_near": "B 1.37 1.66 0.11; B 0.49 -1.13 -1.80; B 0.07 -2.14 -0.43; B -0.92 -0.59 1.94; B -1.35 -1.66 0.67; B -0.56 0.21 -2.21; Ti 1.29 0.56 2.19; B -2.10 0.72 -1.47; Ti 1.66 0.83 -2.12; Ti -1.82 -1.63 -1.60; Ti 2.33 -1.77 -0.53; B -2.32 1.95 -0.26; Ti -0.33 2.65 -1.64; Ti 0.69 -2.46 1.97; B -2.38 1.73 1.52; Ti -3.39 -0.25 0.76; B 1.00 3.36 0.27"}, "at_the_top": {"neighbours": {"B": {"count": 6, "shortest_Å": 2.05, "mean_Å": 2.27}, "Ti": {"count": 3, "shortest_Å": 2.49, "mean_Å": 2.82}}, "charge_e": 0.23, "volume_Å³": 12.3, "moment_μB": 0.0, "atoms_near": "B -2.02 -0.02 0.34; B 1.81 -0.13 -1.11; B -1.77 0.17 -1.43; B -1.70 1.53 -0.12; B 1.44 1.58 -1.01; Ti 1.82 -1.50 0.83; B 0.91 0.05 2.36; B -0.44 -2.49 0.73; Ti -1.28 -1.14 2.37; B -0.79 2.92 -0.08; Ti 0.17 0.85 -2.91; B 0.30 2.70 -1.41; B 1.75 1.51 2.08; B -1.63 -1.08 -2.68; B -0.67 0.94 3.32; B 2.61 0.96 -2.16; B -3.35 -0.44 1.19; Ti -2.89 -2.06 -0.52; Ti 3.34 1.33 0.15"}, "moving_most_across_the_top": "the guest", "at_the_end": {"neighbours": {"B": {"count": 7, "shortest_Å": 2.14, "mean_Å": 2.27}, "Ti": {"count": 4, "shortest_Å": 2.67, "mean_Å": 2.95}}, "charge_e": 0.3, "volume_Å³": 11.6, "moment_μB": 0.0}, "jump_Å": 3.17, "neighbours_left_behind": 10, "other_atoms_that_moved_over_1_Å": [], "band": [[0.0, 0.0], [0.4, 0.07], [1.1, 0.19], [1.6, 0.4], [2.3, 0.56], [2.8, 0.46], [3.2, 0.33]], "moved_with_spin": false, "rise_in_the_cell's_pressure_from_start_to_top_GPa": 0.35, "estimated_change_at_a_relaxed_volume_eV": {"barrier": 0.01}}}], "run_times": ["r²SCAN relaxations and elastic bands in our DFT code, for a hop into a vacancy, 8 runs (119 atoms): 20 to 47 s each on one H200.", "searches for lower electronic states, and single points in r²SCAN, PBEsol and RPBE, in our DFT code, 14 runs (119 to 120 atoms): 23 to 74 s each on one H200.", "a search for paths on the learned potential PET-MAD-S 1.6, 4 runs (119 atoms): 74 to 724 s each on 4 vCPUs (AMD EPYC).", "r²SCAN relaxations in our DFT code, of a guest on the host's site, 4 runs (120 atoms): 9 to 15 s each on one H200.", "r²SCAN relaxation of an element's crystal in our DFT code, 2 runs (1 to 2 atoms): 9 to 12 s each on 8 vCPUs (AMD EPYC).", "PBEsol relaxation of an element's crystal in our DFT code, 2 runs (1 to 2 atoms): 7 to 8 s each on 8 vCPUs (AMD EPYC).", "RPBE relaxation of an element's crystal in our DFT code, 2 runs (1 to 2 atoms): 8 s each on 8 vCPUs (AMD EPYC).", "searches for lower electronic states, and single points in r²SCAN, PBEsol and RPBE, in our DFT code (120 atoms): 32 s on one H100."]}